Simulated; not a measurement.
{"material": "amorphous SiO₂/largely crystalline HfO₂ with an oxide layer of 50% B and 50% Dy", "family": "dipole layers between amorphous silica and largely crystalline hafnia", "design": {"dopant": "B", "codopant": "Dy", "share": 50}, "added_cations_1e14_per_cm2": {"B": 3.63, "Dy": 3.63}, "method": "Learned potentials made this structure. NEP89 quenched the two films, and PET-MAD relaxed them, and then, with every mass set to 25 u, melted the middle of the stack at 5000 K, held it at 3200 K for 4.5 ps, cooled it to 1400 K in 9 ps and then to 100 K, and relaxed it. r²SCAN in our DFT code at 500 eV (PAW, Γ point, dipole correction) then relaxed it for up to 12 steps, towards 0.12 eV/Å. Atoms tagged 0 stayed where the potentials put them, and those tagged 2 moved as one body. The undoped stacks' and crystalline oxides' values were calculated beforehand in our DFT code, with the same PAW files. A threshold shift is the vacuum step of a blank, which is the same stack with a layer of HfO₂, less this stack's. The learned potential is poor for open 4f shells, so it melted Y in place of Dy, and only the DFT relaxation tells the two apart. There Dy is trivalent, with its 4f electrons held in the core, so their levels are left out of the gap.", "check_against_measurements": "This method missed its check: for six elements, differences between mean shifts were 0.32 V off, where 0.25 was allowed and predicting no change gives 0.44. That supports a large change's direction, and not its size. The other quantities are unchecked. No measured shift was compared for B. Measured with Dy alone, in other stacks: about −0.25 V from a 1 nm cap, of which an unknown share reached the interface (Van Elshocht et al., Journal of Vacuum Science and Technology B 27, 209, 2009).", "limits": "There is no silicon channel, gate metal or fixed charge, and the layer was put at the interface by hand. The potentials have no explicit long-range electrostatics. PET-MAD's energies favour large dipoles more than r²SCAN's do, so it probably exaggerates differences between layers. The slab's free faces can set its gap. The melt's height is fixed by an assumed volume for each oxide, which the added thickness mostly repeats.", "note": "This is one small glass. Its step scatters from glass to glass by 0.6 to 1.2 V, depending on the layer, so only the mean of many is a prediction. A state's shares are as our DFT code divides it among the atoms, and another division would give other shares.", "caution": "Some of these results are doubtful; see the notes after them.", "zero_of_the_shifts": "The blank only adds HfO₂ to HfO₂, which should shift nothing, yet its vacuum step lies 0.26 ± 0.05 V from that of the stack with no layer, for an unknown cause. So the zero of these shifts is unsure by about that much, and those from the blank were mostly more negative than the measured ones.", "threshold_shift_of_all_cells_V": {"mean": -0.361, "standard_error": 0.077, "cells": 128, "mean_from_the_stack_with_no_layer": -0.097}, "r2SCAN": {"vacuum_step_hafnia_less_silica_eV": -1.293, "slab_gap_eV": 3.812, "highest_filled_state_shares": {"O": 0.95, "Si": 0.01, "Hf": 0.03, "Dy": 0.01, "B": 0.01}, "lowest_empty_state_shares": {"O": 0.4, "Si": 0.0, "Hf": 0.6, "Dy": 0.0, "B": 0.0}, "threshold_shift_V": 0.317, "largest_force_left_eV_per_angstrom": 0.556, "dopants": {"B": {"effective_coordination_number": 2.92, "oxygen_bond_angstrom": 1.375, "share_of_its_oxygens_on_Si": 0.17, "share_of_its_oxygens_on_Hf": 0.5}, "Dy": {"effective_coordination_number": 4.88, "oxygen_bond_angstrom": 2.257, "share_of_its_oxygens_on_Si": 0.22, "share_of_its_oxygens_on_Hf": 0.56}}, "Si_O_Si_bridges": 46, "oxygens_on_one_Si": 4, "O_O_bonds": 0}, "structure_from_the_learned_potentials": {"cell_angstrom": [10.5, 10.5, 29.0], "elements": "O O O O O O Si O Si Si Si O O O O O Si Si Si O O O O O O Si Si Si O O O Si O O O O Si O O O O Si O O O O Si Si O O Si Si O O Si O O O O O Si Si Si Si O O O Si O O O Si O O Hf O O Hf O Hf O O O Hf O Hf O O O O Hf O Hf Hf Hf Hf O O O O O O Hf O O O Hf O Hf O O O O Hf O O Hf Hf O O O Hf O O Hf O Hf O O O Hf Hf O O O Hf Hf O O O O Hf O O O O Dy O O B O O O B Dy O O B Dy O B Dy O O", "tags": "10111001101101000101001001100010000101111001000010001111001111100101010121112212222122111221211121121122211112112222121221122112211122122111222111111111111111111111", "positions_angstrom": [[7.884, 2.628, 9.8], [5.072, 6.774, 6.48], [5.417, 6.464, 10.003], [0.896, 2.816, 17.743], [0.734, 8.326, 11.972], [7.881, 7.636, 6.143], [1.552, 8.604, 6.485], [6.016, 8.639, 10.952], [4.647, 5.168, 9.508], [4.148, 9.952, 6.318], [8.298, 0.172, 11.706], [3.589, 4.862, 10.705], [2.979, 3.093, 6.387], [3.862, 1.856, 12.784], [3.766, 5.393, 8.21], [9.77, 1.144, 8.575], [4.413, 2.364, 6.619], [5.155, 8.341, 12.32], [8.202, 1.289, 8.978], [5.887, 4.166, 9.208], [1.189, 4.68, 7.969], [5.832, 3.13, 6.311], [1.985, 0.168, 12.13], [2.469, 7.542, 7.35], [9.342, 5.638, 5.422], [0.772, 6.758, 11.586], [3.546, 0.487, 11.929], [9.357, 4.074, 5.868], [6.7, 7.83, 8.334], [0.802, 9.751, 7.349], [1.058, 6.539, 9.987], [0.252, 5.694, 8.83], [4.373, 0.968, 5.77], [9.897, 6.681, 7.83], [2.63, 5.498, 5.887], [8.033, 7.026, 10.369], [3.447, 0.871, 8.772], [7.552, 1.539, 12.306], [0.806, 9.811, 9.884], [7.588, 4.659, 11.347], [9.834, 6.098, 12.012], [7.42, 2.819, 6.591], [1.883, 1.278, 8.589], [4.249, 4.582, 13.146], [0.444, 3.66, 5.781], [4.423, 2.023, 8.207], [1.805, 4.212, 6.512], [0.62, 0.262, 8.588], [8.018, 9.533, 12.774], [3.784, 10.035, 7.91], [9.432, 7.019, 6.29], [6.34, 7.835, 6.757], [4.414, 9.777, 12.571], [9.612, 4.933, 9.705], [6.579, 7.55, 9.907], [1.873, 5.905, 12.479], [8.34, 2.939, 5.182], [7.462, 1.465, 7.524], [4.02, 7.16, 12.087], [3.822, 0.66, 10.337], [4.902, 3.091, 12.794], [8.753, 5.671, 10.871], [3.459, 5.654, 12.124], [3.541, 6.37, 6.935], [8.438, 3.956, 7.267], [7.865, 0.119, 10.086], [2.795, 9.296, 5.613], [6.778, 3.573, 10.436], [5.598, 9.187, 6.193], [9.92, 0.359, 11.716], [0.24, 7.899, 5.746], [0.709, 9.902, 11.508], [7.732, 3.127, 21.799], [9.952, 7.972, 16.182], [2.365, 6.592, 19.635], [9.012, 8.313, 20.157], [7.731, 10.128, 21.8], [3.893, 1.373, 22.297], [8.863, 9.948, 18.19], [1.228, 6.622, 23.392], [7.775, 1.375, 23.757], [10.26, 6.624, 21.998], [10.259, 3.124, 22.0], [7.704, 3.276, 19.641], [2.522, 4.873, 23.768], [1.228, 3.122, 23.392], [1.162, 8.428, 19.959], [3.46, 10.157, 18.19], [8.58, 1.364, 20.043], [7.775, 4.874, 23.755], [6.482, 3.122, 23.386], [3.691, 8.43, 20.164], [9.145, 4.873, 22.284], [2.05, 3.209, 19.636], [4.847, 4.707, 18.391], [7.628, 9.925, 19.703], [0.082, 1.372, 23.812], [8.493, 2.814, 17.855], [6.171, 2.831, 13.842], [5.336, 1.372, 23.818], [1.368, 7.081, 17.852], [6.572, 8.073, 19.337], [1.228, 10.122, 23.392], [0.081, 4.874, 23.814], [2.482, 6.626, 21.81], [5.956, 2.815, 18.774], [1.229, 0.23, 15.738], [8.934, 4.834, 20.17], [4.56, 1.398, 18.223], [10.258, 10.122, 22.001], [0.899, 1.417, 19.818], [3.516, 1.394, 20.16], [5.006, 10.122, 22.005], [6.482, 6.621, 23.386], [2.522, 1.376, 23.769], [5.335, 8.371, 23.817], [4.811, 8.609, 18.494], [9.145, 1.373, 22.285], [3.459, 3.205, 18.141], [2.48, 3.127, 21.809], [7.733, 6.626, 21.799], [7.902, 6.543, 19.7], [4.829, 8.498, 16.418], [2.523, 8.375, 23.766], [3.894, 8.372, 22.295], [6.54, 5.137, 19.399], [10.394, 8.421, 18.407], [5.335, 4.872, 23.817], [7.774, 8.374, 23.754], [5.917, 10.462, 18.892], [2.148, 10.264, 19.732], [9.956, 1.358, 18.187], [0.081, 8.371, 23.814], [5.006, 3.122, 22.005], [4.066, 6.613, 18.288], [6.482, 10.121, 23.387], [9.146, 8.372, 22.284], [8.868, 6.875, 17.91], [3.701, 4.851, 20.172], [5.245, 1.47, 16.441], [5.006, 6.622, 22.003], [3.893, 4.872, 22.296], [2.48, 10.128, 21.81], [1.218, 4.978, 19.686], [7.658, 7.498, 15.88], [5.761, 4.743, 16.541], [5.676, 6.667, 15.32], [7.711, 1.303, 14.692], [3.438, 7.033, 15.251], [1.393, 3.176, 16.449], [9.876, 0.856, 16.27], [5.589, 3.014, 11.354], [0.909, 10.136, 17.912], [8.759, 7.381, 16.608], [1.371, 6.544, 15.787], [2.578, 9.178, 15.72], [5.962, 7.78, 13.567], [3.593, 8.318, 15.777], [6.813, 2.747, 16.23], [1.85, 2.127, 15.683], [7.177, 1.823, 13.577], [8.764, 9.756, 14.789], [0.274, 9.974, 14.264], [1.366, 4.473, 16.05]]}, "structure_after_r2SCAN": {"cell_angstrom": [10.5, 10.5, 29.0], "elements": "O O O O O O Si O Si Si Si O O O O O Si Si Si O O O O O O Si Si Si O O O Si O O O O Si O O O O Si O O O O Si Si O O Si Si O O Si O O O O O Si Si Si Si O O O Si O O O Si O O Hf O O Hf O Hf O O O Hf O Hf O O O O Hf O Hf Hf Hf Hf O O O O O O Hf O O O Hf O Hf O O O O Hf O O Hf Hf O O O Hf O O Hf O Hf O O O Hf Hf O O O Hf Hf O O O O Hf O O O O Dy O O B O O O B Dy O O B Dy O B Dy O O", "tags": "10111001101101000101001001100010000101111001000010001111001111100101010121112212222122111221211121121122211112112222121221122112211122122111222111111111111111111111", "positions_angstrom": [[7.917, 2.616, 9.828], [5.072, 6.774, 6.48], [5.395, 6.436, 9.989], [0.282, 2.068, 17.622], [0.832, 8.259, 11.906], [7.881, 7.636, 6.143], [1.552, 8.604, 6.485], [5.916, 8.579, 10.974], [4.662, 5.132, 9.491], [4.148, 9.952, 6.318], [8.258, 0.065, 11.645], [3.633, 4.803, 10.709], [2.979, 3.093, 6.387], [3.77, 1.839, 12.718], [3.766, 5.393, 8.21], [9.77, 1.144, 8.575], [4.413, 2.364, 6.619], [5.193, 8.343, 12.442], [8.202, 1.289, 8.978], [5.907, 4.134, 9.202], [1.189, 4.68, 7.969], [5.832, 3.13, 6.311], [1.912, 0.112, 12.173], [2.469, 7.542, 7.35], [9.342, 5.638, 5.422], [0.788, 6.701, 11.56], [3.469, 0.431, 11.93], [9.357, 4.074, 5.868], [6.7, 7.83, 8.334], [0.802, 9.751, 7.349], [1.08, 6.512, 9.963], [0.252, 5.694, 8.83], [4.373, 0.968, 5.77], [9.897, 6.681, 7.83], [2.63, 5.498, 5.887], [7.999, 7.019, 10.373], [3.447, 0.871, 8.772], [7.547, 1.401, 12.339], [0.794, 9.799, 9.87], [7.576, 4.657, 11.357], [9.83, 6.09, 11.994], [7.42, 2.819, 6.591], [1.883, 1.278, 8.589], [4.3, 4.507, 13.159], [0.444, 3.66, 5.781], [4.423, 2.023, 8.207], [1.805, 4.212, 6.512], [0.62, 0.262, 8.588], [7.842, 9.309, 12.493], [3.784, 10.035, 7.91], [9.432, 7.019, 6.29], [6.34, 7.835, 6.757], [4.353, 9.746, 12.585], [9.596, 4.941, 9.693], [6.54, 7.542, 9.912], [1.872, 5.788, 12.391], [8.34, 2.939, 5.182], [7.462, 1.465, 7.524], [4.133, 7.034, 12.306], [3.766, 0.613, 10.342], [4.889, 2.982, 12.76], [8.737, 5.672, 10.859], [3.464, 5.574, 12.126], [3.541, 6.37, 6.935], [8.438, 3.956, 7.267], [7.836, 0.092, 10.028], [2.795, 9.296, 5.613], [6.794, 3.556, 10.439], [5.598, 9.187, 6.193], [9.87, 0.238, 11.732], [0.24, 7.899, 5.746], [0.677, 9.826, 11.49], [7.076, 2.411, 21.677], [9.358, 7.207, 16.09], [1.722, 5.854, 19.536], [8.35, 7.592, 20.052], [7.076, 9.412, 21.677], [3.238, 0.658, 22.174], [8.231, 9.22, 18.104], [0.572, 5.906, 23.269], [7.12, 0.66, 23.634], [9.604, 5.908, 21.875], [9.603, 2.408, 21.877], [7.059, 2.574, 19.524], [1.867, 4.157, 23.645], [0.572, 2.406, 23.27], [0.522, 7.71, 19.872], [2.824, 9.471, 18.013], [7.927, 0.65, 19.926], [7.119, 4.159, 23.632], [5.827, 2.406, 23.264], [3.056, 7.759, 20.028], [8.49, 4.158, 22.161], [1.436, 2.479, 19.507], [4.206, 4.045, 18.218], [6.97, 9.21, 19.576], [-0.574, 0.657, 23.69], [7.902, 2.127, 17.762], [6.08, 2.619, 13.84], [4.68, 0.656, 23.695], [0.7, 6.3, 17.792], [5.918, 7.367, 19.186], [0.573, 9.406, 23.27], [-0.574, 4.158, 23.691], [1.826, 5.91, 21.688], [5.354, 2.143, 18.527], [0.564, -0.575, 15.662], [8.27, 4.125, 20.05], [3.937, 0.712, 18.033], [9.602, 9.407, 21.878], [0.267, 0.685, 19.718], [2.895, 0.688, 20.012], [4.35, 9.407, 21.882], [5.826, 5.906, 23.263], [1.867, 0.66, 23.646], [4.679, 7.656, 23.695], [4.158, 7.915, 18.348], [8.49, 0.657, 22.162], [2.838, 2.522, 17.989], [1.825, 2.412, 21.686], [7.077, 5.911, 21.676], [7.228, 5.83, 19.585], [4.182, 7.748, 16.267], [1.867, 7.659, 23.643], [3.239, 7.657, 22.172], [5.87, 4.422, 19.3], [9.758, 7.687, 18.331], [4.68, 4.157, 23.694], [7.119, 7.658, 23.631], [5.282, 9.765, 18.721], [1.534, 9.542, 19.601], [9.32, 0.638, 18.088], [-0.575, 7.656, 23.692], [4.351, 2.407, 21.882], [3.384, 5.929, 18.179], [5.827, 9.406, 23.264], [8.49, 7.657, 22.161], [8.275, 6.134, 17.845], [3.073, 4.133, 20.041], [4.63, 0.845, 16.26], [4.351, 5.906, 21.88], [3.238, 4.156, 22.173], [1.825, 9.413, 21.687], [0.584, 4.231, 19.61], [7.075, 6.625, 15.804], [5.155, 4.191, 16.399], [5.149, 6.061, 15.002], [7.15, 0.7, 14.629], [2.884, 6.216, 15.098], [0.78, 2.408, 16.317], [9.227, 0.062, 16.186], [5.622, 2.946, 11.348], [0.277, 9.392, 17.831], [8.184, 6.594, 16.526], [0.778, 5.814, 15.73], [1.811, 8.206, 15.71], [5.987, 7.921, 13.78], [2.939, 7.478, 15.68], [6.216, 2.158, 16.192], [1.198, 1.325, 15.57], [6.978, 1.485, 13.567], [8.049, 9.052, 14.598], [-0.369, 9.221, 14.174], [0.773, 3.708, 15.913]]}, "notes_on_the_results": {"known_limit": "Where our DFT code holds a lanthanide's 4f shell in the core, it uses pslibrary's PAW files with an added f projector. That projector was set by agreement with VASP, so a repeat in VASP isn't wholly independent. "}, "run_times": ["melt and quench of 2 cells with the learned potential PET-MAD, 64 runs (164 atoms): 2,063 to 5,415 s each on 4 vCPUs (AMD EPYC, Intel Xeon).", "r²SCAN relaxation in our DFT code, 128 runs (164 atoms): 121 to 945 s each on 16 vCPUs (AMD EPYC, Intel Xeon).", "HSE06 single point in our DFT code, 4 runs (164 atoms): 488 to 1,310 s each on 16 vCPUs (AMD EPYC, Intel Xeon)."]}